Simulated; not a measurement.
{"formula": "Y6MoO12", "space_group": "R-3", "property": "doping limits", "method": {"name": "r²SCAN supercells of the charged native defects, at one k-point, corrected for their size, and set against HSE06's band edges, with the energies of some that come near setting a limit from a larger supercell of 152 atoms", "program": "VASP 6.6.1, with our DFT code for the band edges and the permittivity, and pydefect 0.10.1 for the correction", "known_error": "Where two crystals' limits differed by 0.75 eV or more, the one with the lower value had reached the higher measured carrier density in 26 of 26 p-type pairs, mostly against three oxides, and 36 of 47 n-type ones, and in wide gaps the limits can be too hopeful by 0.7 eV or more."}, "notes": ["The limits are from vacancies of Y, Mo and O; the vacancy of a whole MoO₆ ion; interstitial Y, Mo and O; the antisites O on Y, O on Mo, Y on O, Mo on O, Mo on Y and Y on Mo. Net charges are in brackets, with any spin. With its electrons paired, each is taken at its usual charges, or, if it has none, at growing charges of both signs, up to one that is too great for it, and beyond 4 only as far as its ions' full charges lead. Unpaired electrons are tried where one of those states has a level for them. A listed state needn't be the defect's stable one anywhere in the gap, and at a high charge may include carriers that the host traps beside it. No molecular ion was calculated as an interstitial. The supercell has 76 atoms, and its images lie 9.8 Å apart. There, at one mean-value k-point, away from Γ, VASP relaxed 106 defect structures with PBEsol, and then, with r²SCAN, each defect's best at each charge that it held. A relaxation stops, often at its first step in the second functional, once it is predicted to gain under 4 meV more in the first or 8 meV in the second, and that gain is counted. One that runs out of steps may have up to 50 meV left. The size correction (after Kumagai and Oba) uses a static permittivity of 18 to 32 by axis.", "A limit is the Fermi level at which the first of these native defects costs nothing, and says nothing of whether a dopant dissolves or is shallow.", "Aligned by the mean electrostatic potential, HSE06's valence-band top lies 0.75 eV below r²SCAN's, and its conduction-band bottom 0.26 eV above r²SCAN's, whose gap is 2.64 eV with the supercell's settings. HSE06 can make a gap this wide too narrow, and both limits too hopeful. In our tests the limits were up to 0.7 eV too hopeful in main-group oxides and nitrides, and the gaps fell shortest in salts, while those of titanates and a tantalate were about right. The chemical potentials are bounded by the crystal's competing phases, calculated in our DFT code with r²SCAN at 0 K, and by O₂ at 1000 K and 1 bar, with free energies from CODATA and the NIST-JANAF tables. Any lower form of its own formula is ignored.", "The remaining notes are on the crystal's structure and ground state.", "The gap in r²SCAN is typically 20 to 30% too narrow, by our tests."], "caution": "Some of these results are doubtful; see the notes after them.", "structure": {"cell": {"a": 9.75, "c": 9.326}, "sites": [["Y", "18f", 0.0424, 0.2551, 0.6439], ["Mo", "3a", 0, 0, 0], ["O", "18f", 0.032, 0.2235, 0.4003], ["O", "18f", 0.038, 0.1828, 0.8879]], "relaxed_in": "r²SCAN", "starting_structure": "a calculated one from the Materials Cloud three-dimensional crystals database, as copied in the data set Massive Atomic Diversity"}, "values": {"host_band_gap_eV": 3.64, "p_type_limit_above_valence_band_eV": 1.59, "n_type_limit_below_conduction_band_eV": 0.28, "growth_for_these_limits": "the best for each doping", "are_only_lower_bounds": true}, "ground_state": {"method": "r²SCAN", "program": "our DFT code", "energy_above_hull_meV_per_atom": 0, "magnetic_order": "none"}, "notes_on_the_results": {"notes": ["With r²SCAN, VASP also relaxed the defects that come within 0.2 eV of setting a limit in a larger supercell, of 152 atoms whose images lie 12.9 Å apart, and corrected them likewise. That changed their energies by +0.16 eV for Mo on Y (3+) and +0.31 eV for Y on Mo (3−). The results include those changes, while the structures and the other defects' energies are the first cell's. The first cell alone gave a p-type limit of 1.64 eV and an n-type limit of 0.39 eV. In our tests, doubling the cell once more moved such defects' pinning levels by 0.03 eV on average, either way, and by 0.16 at most.", "p-type limit: 1.59 eV, counted from the valence-band top into the gap. With the Fermi level there, Mo on Y (3+) costs nothing. This is in the growth that favours p-type doping most, with chemical potentials, counted from the elements at 0 K, of −8.03 eV for Y, −6.26 eV for Mo and −1.10 eV for O, in equilibrium with O₂ gas at 1000 K and 1 bar and solid Y₂O₃ from the Materials Project.", "In that growth, with the Fermi level at the valence-band top, the formation energies, in the order in which the donors would pin it, are −4.77 eV for Mo on Y (3+), −2.55 eV for the O vacancy (2+), −5.99 eV for interstitial Mo (6+), −1.97 eV for Mo on Y (2+, spin 1/2), −7.72 eV for Mo on O (8+), −4.54 eV for interstitial Mo (5+, spin 1/2), −6.01 eV for Mo on O (7+, spin 1/2), −4.40 eV for Mo on O (6+), −1.84 eV for interstitial Y (3+), −2.87 eV for Y on O (5+), −3.44 eV for the MoO₆ vacancy (6+), −1.85 eV for Mo on O (5+, spin 1/2), −0.37 eV for Y on O (4+, spin 1/2), 1.14 eV for Mo on O (4+), 0.66 eV for interstitial Y (2+, spin 1/2), 2.57 eV for Y on O (3+, spin 1), 3.86 eV for Mo on O (3+, spin 1/2), 6.84 eV for Mo on O (2+), 4.96 eV for O on Y (+, spin 1), 12.62 eV for O on Mo (2+) and 9.02 eV for O on Mo (+, spin 3/2). Where a defect costs more at a greater charge, by these energies it never takes that charge with the Fermi level in the gap. For a lower form of Mo on O (8+) there is only a rough estimate from PBEsol, by which it would pin the Fermi level later. Mo on Y (3+) has 6 O at 1.85 to 2.11 Å, where Y had 6 O at 2.18 to 2.42 Å.", "n-type limit: 0.28 eV, counted from the conduction-band bottom into the gap. With the Fermi level there, Y on Mo (3−) costs nothing. By HSE06's edges that is too near the edge to tell whether n-type doping is hindered. This is in the growth that favours n-type doping most, with chemical potentials, counted from the elements at 0 K, of −5.86 eV for Y, −1.91 eV for Mo and −2.55 eV for O, in equilibrium with solid Y₂O₃ from the Materials Project and solid Y₅Mo₂O₁₂ from the Materials Project.", "In that growth, with the Fermi level at the conduction-band bottom, the formation energies, in the order in which the acceptors would pin it, are −0.85 eV for Y on Mo (3−), 0.20 eV for interstitial O (2−), 1.44 eV for the Y vacancy (3−), 2.99 eV for the Mo vacancy (6−), 4.82 eV for the Mo vacancy (5−, spin 1/2), 6.33 eV for O on Mo (6−), 7.57 eV for O on Mo (5−, spin 1/2), 4.57 eV for O on Y (3−), 3.44 eV for the Y vacancy (2−, spin 1/2), 2.55 eV for interstitial O (−, spin 1/2), 6.22 eV for O on Y (2−, spin 1/2), 9.92 eV for O on Mo (3−, spin 1/2), 11.81 eV for O on Mo (2−, spin 1), 7.61 eV for O on Y (−) and 13.84 eV for O on Mo (−, spin 1/2). Y on Mo (3−) has 6 O at 2.24 Å, where Mo had 6 O at 1.93 Å.", "O on Y (3+), O on Y (2+), O on Mo (4+) and O on Mo (3+) are left out, since each doesn't hold that charge here, and takes electrons from the valence band or from distant atoms. Y on O (+), O on Y (5−), O on Y (4−), O on Mo (8−), O on Mo (7−), Y on O (−), Mo on O (2−) and Mo on O (−) are left out, since each doesn't hold that charge here, and gives electrons to the conduction band or to distant atoms. The O vacancy (+) and O on Mo (4−) are left out, since each gave no energy, so a limit may in truth lie deeper in the gap. Whether a defect holds a charge was tested only in PBEsol or r²SCAN, so a state that is left out might be held with the Fermi level between r²SCAN's band edge and HSE06's. One of the runs for each of O on Mo (6−), O on Mo (8−) and Y on O (−) gave no usable energy, so a cheaper form may have been missed. A hole or an electron in a wide orbital that is made of a band's own states is taken to move with that band's edge from r²SCAN to HSE06. The formation energies above include that change, which is 2.99 eV for O on Mo (2+).", "A self-trapped electron in the perfect crystal, which isn't counted here, costs nothing with the Fermi level 0.79 eV below the conduction-band bottom, so by this method it pins the Fermi level there first."]}, "run_times": {"this_property": ["Our DFT code, r²SCAN single point (19 atoms, 54 k-points): 7 s on 4 vCPUs (Intel Xeon 6975P-C).", "Our DFT code, HSE06 single point with band energies (19 atoms, 54 k-points, bands at 5 k-points): 1.8 min on 16 vCPUs (AMD EPYC).", "Our DFT code, r²SCAN single point with band energies (19 atoms, 100 k-points, bands at 4 k-points): 10 s on 4 vCPUs (Intel Xeon Platinum 8488C).", "Our DFT code, r²SCAN DFPT Γ-point phonons, permittivity and Born charges with their ground state (19 atoms, 81 k-points, further k-points of its own for the field's response): 40 s on 16 vCPUs (AMD EPYC).", "pydefect, finite-size charge corrections, 143 runs: 1 to 4 s each on 4 vCPUs, summing to 5.9 min.", "Its runs, timed or not, include those on the perfect crystal, and any on an element, but not those behind its hull of competing phases."]}}